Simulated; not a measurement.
{"formula": "Sr5Cu2O8", "space_group": "I4/mmm", "property": "magnetic ground state among collinear orders", "method": {"name": "r²SCAN", "program": "dft", "known_error": "On insulators without a U in our tests, it told rightly whether a magnet has a net moment or is an antiferromagnet in 124 of 135, missed measured ordered moments by 0.4 μB on average, and gave an order to 9 of 22 that really have none. Its competing phases and elements may have used one too. Put on one zero, their energies agreed within 0.13 meV per atom in nine of ten, but about one magnetic run in fifty ended in another state."}, "notes": ["In our tests on oxides and fluorides of Cu or Ag that is beyond divalent, the gap in r²SCAN was typically 45 to 65% narrower than HSE06's, which may itself be too wide."], "structure": {"cell": {"a": 8.067, "c": 6.519}, "sites": [["Sr", "2a", 0, 0, 0], ["Sr", "8h", 0.2761, 0.2761, 0], ["Cu", "4d", 0, 0.5, 0.25], ["O", "16n", 0, 0.2689, 0.2344]], "relaxed_in": "r²SCAN", "starting_structure": "a calculated one, made by putting other elements into a structure from the Materials Project or the Crystallography Open Database and relaxing it with the learned potential PET-OMat"}, "values": {"magnetic_order": "none", "kind_of_order_is_decided_in_this_method": true, "net_moment_μB_per_formula_unit": 0.0}, "ground_state": {"method": "r²SCAN", "program": "dft", "energy_above_hull_meV_per_atom": 36}, "notes_on_the_results": {"notes": ["No lower state came from starting with parallel or opposed spins."]}}